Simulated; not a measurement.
{"formula": "Sc3MoO7", "space_group": "C222_1", "property": "piezoelectric response", "method": {"name": "r²SCAN+U (U = 2.7 eV on Mo), from the Berry phases and stresses of strained cells, the Born charges and the vibrations at Γ, at 0 K", "program": "dft", "known_error": "In our tests of r²SCAN on three crystals like wurtzite, d₃₃ was 2 to 20% from the measured one, and a soft crystal's coefficients, or those whose electrons' and atoms' parts largely cancel, can be much further off; none of those tests was on a magnet."}, "notes": ["The remaining notes are on the crystal's structure and ground state.", "The gap in r²SCAN+U may be too narrow, but a U on Mo or W can also open a gap in a crystal that is really a metal.", "r²SCAN+U can choose the wrong magnetic order, or give one to a crystal that really has none.", "A U can give moments to a compound with one d electron that really has none, as it does the metal SrVO₃, and VO₂, whose ions really pair."], "caution": "The crystal's structure or ground state is in some doubt; see the notes after the results.", "values": {"largest_longitudinal_e_C_per_m2": null, "largest_longitudinal_d_pC_per_N": null, "largest_shear_d_pC_per_N": null, "size_of_hydrostatic_d_pC_per_N": null, "largest_longitudinal_g_mV_m_per_N": null, "largest_thickness_coupling_k2_percent": null, "largest_shear_thickness_coupling_k2_percent": null, "largest_clamped_film_e31f_C_per_m2": null, "largest_harvesting_figure_GPa": null, "e_C_per_m2": null, "d_pC_per_N": null}, "structure": {"cell": {"a": 7.177, "b": 9.969, "c": 7.013}, "sites": [["Sc", "4a", 0.0437, 0, 0], ["Sc", "8c", 0.2298, 0.2653, 0.7571], ["Mo", "4a", 0.5055, 0, 0], ["O", "4b", 0, 0.1299, 0.25], ["O", "4b", 0, 0.5872, 0.25], ["O", "4b", 0, 0.8596, 0.25], ["O", "8c", 0.188, 0.3685, 0.0436], ["O", "8c", 0.2114, 0.3763, 0.4702]], "relaxed_in": "r²SCAN+U (U = 2.7 eV on Mo)", "starting_structure": "a calculated one from the Alexandria database"}, "ground_state": {"method": "r²SCAN+U", "program": "dft", "energy_above_hull_meV_per_atom": 78, "magnetic_order": "ferromagnetic", "kind_of_order_is_decided_in_this_method": false}, "notes_on_the_results": {"notes": ["No reliable coefficients were found. A vibration at Γ is imaginary, at 104i cm⁻¹, so in r²SCAN+U the crystal would distort, unless zero-point motion or heat holds it. The response to a strain is given only at a minimum. That vibration's kinetic energy is 50% Sc and 49% O. Moving the atoms along the vibration at 104i cm⁻¹ would lower the space group to C2.", "The remaining notes are on the crystal's structure and ground state.", "The magnetic order is undecided, since the lowest states are too close to rank with confidence.", "The gap depends on the order: in r²SCAN+U and on the same k-points, another state, with opposed spins and no net moment, has a gap that is 0.27 eV wider."]}, "run_times": {"this_property": ["r²SCAN+U finite-difference Γ-point phonons with their ground state (22 atoms, 108 k-points, spin-polarised): 14 min on 16 vCPUs (AMD EPYC).", "r²SCAN+U single point with Berry-phase polarisation, 37 runs (22 atoms, 6×6×6 k-mesh, spin-polarised): 32 to 96 s each on 16 vCPUs (AMD EPYC), summing to 41 min.", "HSE06 single point (22 atoms, 36 k-points, spin-polarised): 4.4 min on 16 vCPUs (AMD EPYC).", "HSE06 DFPT permittivity and Born charges with their ground state (22 atoms, 36 k-points, further k-points of its own for the field's response, spin-polarised): 5.3 min on 32 vCPUs (AMD EPYC).", "Together these used 19 vCPU-hours."]}}